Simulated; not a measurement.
{"formula": "Ag2Au3Zn6", "space_group": "Cmmm", "property": "plasma frequency and Fermi velocity", "method": {"name": "r²SCAN", "program": "The DFT code and BoltzTraP2 26.3.1", "known_error": "In our tests on 28 metals, its plasma frequencies missed the measured ones by 13% in the median and were mostly too high, most of all in the magnets Fe and FeSn, at 1.7 and 2.6 times the measured."}, "notes": ["BoltzTraP2 interpolated the bands from 1392 irreducible k-points. The sums over the Fermi surface are at 300 K, without spin–orbit coupling. The plasma frequency is Drude's, unscreened. All electrons are taken to have one mean free path λ, which isn't calculated. Correlations that make electrons heavier are left out."], "structure": {"cell": {"a": 8.473, "b": 14.706, "c": 2.858}, "sites": [["Ag", "4g", 0.2156, 0, 0], ["Au", "2c", 0.5, 0, 0.5], ["Au", "4i", 0, 0.2464, 0], ["Zn", "4j", 0, 0.0934, 0.5], ["Zn", "8q", 0.2034, 0.3451, 0.5]], "relaxed_in": "r²SCAN", "starting_structure": "a calculated one from the Alexandria database"}, "values": {"plasma_frequency_eV": 6.75, "rms_fermi_velocity_1e5_m_per_s": 10.8, "resistivity_times_mean_free_path_1e-16_ohm_m2": 12.4, "lowest_plasma_frequency_eV": 6.36, "highest_plasma_frequency_eV": 6.99, "resistivity_times_mean_free_path_along_best_axis_1e-16_ohm_m2": 12.2, "resistivity_times_mean_free_path_along_worst_axis_1e-16_ohm_m2": 12.5}, "ground_state": {"method": "r²SCAN", "program": "dft", "energy_above_hull_meV_per_atom": 98, "magnetic_order": "none"}, "notes_on_the_results": {"notes": ["The plasma frequency is 6.99 eV along a, 6.87 along b and 6.36 along c, with a root mean square of 6.75. On their own k-mesh, these sums have 0.24 states per eV and atom at the Fermi level.", "The resistivity times λ is 12.2 × 10⁻¹⁶ Ω m² along a, 12.4 along b and 12.5 along c, with a harmonic mean of 12.4."]}, "run_times": {"this_property": ["r²SCAN single point with band energies, 8 runs (11 atoms, 240 k-points): from 11 s (bands at 320 k-points) to 24 s (bands at 696 k-points) on 16 vCPUs, summing to 2.2 min.", "BoltzTraP2, band interpolation and Boltzmann transport, 4 runs (11 atoms, 7 bands): from 12 s (81 irreducible k-points) to 18 s (1,392 irreducible k-points) on 4 vCPUs (Intel Xeon), summing to 60 s.", "Together these used 39 vCPU-minutes."]}}